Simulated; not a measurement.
{"material": "amorphous As₂₉Sb₁₀In₉Se₅₂", "nominal_atomic_percent": {"As": 29.0, "In": 9.0, "Sb": 10.0, "Se": 52.0}, "how_its_cells_were_made": "A learned potential (a NEP) cooled 6 melts of about 100 atoms (starting temperature 1200 K) at 0.7 K/ps, under 0.3 GPa, and another, PET-MAD, annealed them. VASP, in r²SCAN+rVV10 without spin, then relaxed each glass's atoms and volume at 0 K. The melts were cooled under a load, which was chosen to bring six trial glasses near their measured densities. So fast a quench leaves more disorder than a real glass has, and the composition may really crystallise or unmix.", "cell": "Number 2 of 6. One cell's values scatter about the glass's.", "atoms_in_the_cell": {"As": 29, "In": 9, "Sb": 10, "Se": 52}, "structure": {"method": "A learned potential's quench, last relaxed in r²SCAN+rVV10 by our DFT code.", "cubic_cell_side_angstrom": 14.171, "positions_angstrom": {"As": [[1.78, 14.04, 14.12], [12.69, 1.38, 3.64], [2.54, 10.44, 0.87], [10.71, 9.87, 13.41], [10.2, 3.59, 5.27], [4.44, 2.74, 11.45], [5.17, 0.66, 12.59], [4.91, 1.31, 0.83], [11.27, 11.97, 0.49], [2.09, 1.93, 11.61], [4.84, 3.37, 7.95], [12.16, 1.55, 8.41], [3.55, 7.05, 9.95], [7.84, 5.19, 2.56], [5.26, 5.55, 2.9], [14.05, 0.13, 9.27], [4.12, 4.31, 13.31], [13.67, 5.13, 5.52], [0.31, 4.11, 9.22], [1.6, 1.91, 9.21], [8.82, 7.06, 1.12], [7.74, 11.7, 12.71], [10.73, 5.38, 1.07], [3.73, 1.58, 6.57], [2.47, 6.64, 1.27], [2.57, 3.45, 5.41], [3.34, 11.51, 6.24], [2.99, 13.83, 11.96], [14.08, 4.71, 1.7]], "In": [[12.78, 4.12, 12.67], [13.81, 12.01, 3.93], [0.22, 10.21, 7.57], [13.86, 11.51, 11.55], [8.31, 2.87, 13.68], [8.48, 1.44, 10.22], [1.42, 8.83, 4.43], [11.51, 8.61, 9.39], [7.06, 8.78, 4.09]], "Sb": [[9.47, 0.18, 4.14], [6.5, 13.12, 7.41], [6.53, 3.77, 5.85], [8.65, 11.48, 1.09], [10.18, 11.57, 7.26], [6.3, 12.47, 3.79], [4.68, 9.9, 11.86], [9.21, 5.36, 8.96], [7.65, 8.8, 8.4], [1.09, 8.0, 10.67]], "Se": [[8.85, 3.05, 2.14], [8.2, 11.86, 8.99], [4.8, 7.36, 1.3], [11.59, 4.97, 6.75], [10.13, 4.77, 12.99], [12.89, 6.37, 0.29], [0.85, 5.03, 11.41], [5.42, 6.89, 4.81], [8.66, 2.69, 6.93], [7.86, 3.94, 10.61], [7.53, 13.76, 1.8], [12.74, 9.25, 12.29], [3.64, 13.57, 1.47], [1.92, 6.45, 3.62], [2.2, 11.01, 3.2], [12.22, 11.14, 9.05], [11.87, 14.06, 5.42], [11.93, 10.85, 2.51], [6.16, 0.83, 9.15], [13.47, 14.07, 11.6], [3.08, 4.98, 7.22], [7.04, 6.29, 7.88], [1.6, 10.62, 10.01], [3.11, 2.9, 0.79], [10.02, 8.93, 7.0], [13.78, 7.58, 8.52], [4.0, 7.4, 12.31], [0.71, 11.84, 0.07], [5.45, 1.56, 4.84], [0.27, 2.88, 5.97], [7.02, 9.36, 12.7], [9.66, 7.37, 10.63], [8.97, 0.67, 12.67], [9.86, 11.28, 11.66], [9.15, 5.67, 4.56], [4.67, 9.1, 9.34], [6.42, 9.91, 6.35], [8.8, 11.83, 4.54], [2.7, 9.19, 6.73], [4.21, 12.31, 8.36], [10.46, 0.1, 9.16], [13.39, 2.68, 0.55], [1.11, 8.54, 0.63], [5.74, 10.36, 2.49], [9.42, 8.44, 2.98], [13.21, 9.54, 5.25], [12.26, 3.4, 10.05], [0.47, 0.2, 3.07], [12.44, 5.0, 3.46], [10.93, 0.58, 2.06], [6.41, 4.65, 13.91], [1.14, 12.53, 6.45]]}}, "density": {"method": "The volume that VASP's r²SCAN+rVV10 gave after the learned potential's quench.", "known_error": "It was about 4% under the measured density in 32 chalcogenide glasses and films.", "g_per_cm3": 4.98}, "thermal_conductivity": {"method": "Calculated by the harmonic theory of Allen and Feldman, in r²SCAN+rVV10 without spin, by our plane-wave PAW DFT code. That relaxed the cell's atoms again at its volume, to 0.003 eV/Å, and found its force constants by perturbation theory, at 300 eV and Γ. They were interpolated to 4×4×4 wavevectors, with the long-ranged forces of the Born charges. A mode's diffusivity sums its couplings to the others by the heat flux, and we gave that sum's delta function a Gaussian's standard deviation of 0.39 meV, which is four spacings of the lower half of the modes. The modes have Bose–Einstein statistics, and the structure is frozen at every temperature. Anharmonicity, the long free paths of sound waves, any electrons' heat and a film's interfaces are left out.", "known_error": "It usually reads low, and it failed its check on changes. For about 35 chalcogenide glasses and films at room temperature, it gave a median of about 0.75 of the measured value, and 0.6 to 1.15 for eight in ten. Most bulk selenides read about 0.7, as did Ge₂Sb₂Te₅, the best-measured film, while one laboratory's films and two Te-rich glasses mostly read high. It followed the changes among bulk Ge–Ga–Se glasses, but among like tellurides it did worse than assuming none. Other temperatures are unchecked, and many such glasses soften or crystallise below 600 K.", "cautions": ["Some of these results are doubtful; see the notes after them."], "at_300_k_w_per_m_k": 0.17, "along_x_y_and_z_at_300_k_w_per_m_k": [0.189, 0.148, 0.173], "by_temperature_w_per_m_k": {"100 K": 0.152, "150 K": 0.162, "200 K": 0.167, "250 K": 0.169, "300 K": 0.17, "400 K": 0.171, "500 K": 0.172, "600 K": 0.172}, "notes_on_the_results": {"cautions": ["In this cell, some interpolated modes away from Γ are imaginary, and are left out."]}}, "dielectric_response": {"method": "Perturbation theory in r²SCAN+rVV10 by our DFT code, on one shifted k-point, with the ions' part from the harmonic modes at Γ. One soft mode can dominate that part in a cell.", "known_error": "These weren't checked against measurements, and defect levels in a quenched cell's gap can inflate them. In 99 chalcogenide cells the electronic constant was a median 6% above that of a method in VASP, and the static one 9%. In this cell, the program warned that the k-points may be too few for this response.", "electronic_dielectric_constant": 10.1, "static_dielectric_constant": 19.7, "mean_born_charges_e": {"As": 1.1, "In": 3.22, "Sb": 2.82, "Se": -1.72}}, "run_times": ["r²SCAN+rVV10 relaxation, perturbation theory with a field and Allen–Feldman sums in our DFT code (100 atoms): 1,048 s on 16 vCPUs (AMD EPYC)."]}